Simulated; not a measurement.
{"formula": "Cs2RbGe2Br7", "space_group": "C2/m", "property": "point defect", "of": {"defect": "As on Ge's site"}, "method": {"name": "HSE06 supercell at one k-point, with the atoms held where r²SCAN+rVV10 left them after a search in PBEsol, and corrected for its size", "program": "VASP 6.6.1, with our DFT code for the band gap and the permittivities, our DFT code for the step to the valence-band top, and pydefect 0.10.1 for the correction", "known_error": "Twenty donors' levels were 0.13 eV from measured ones on average, but the eight deeper than 0.1 eV were 0.3 off and the worst 1.2. Any check of this hybrid's levels against measurement, here or in the notes, used r²SCAN's step from the supercell's highest filled level to the valence-band top. None was repeated with the hybrid's own step, which is used here. That step is calculated in our DFT code, and is taken to be the same in VASP."}, "notes": ["Charges from +1 to −1 were calculated, in a supercell of 48 atoms whose images lie 11.0 Å apart. There, at one mean-value k-point, away from Γ, VASP relaxed twelve defect structures with PBEsol, and then, with r²SCAN+rVV10, the best at each charge that the defect held. A relaxation stops, often at its first step in the second functional, once it is predicted to gain under 4 meV more in the first or 8 meV in the second, and that gain is counted. One that runs out of steps may have up to 50 meV left. The size correction (after Kumagai and Oba) uses a static permittivity of 19 to 29 by axis.", "No charge more positive than +1 was calculated, so this As was never pentavalent, and a level may be missing low in the gap. Only the nearest neighbours are listed, so longer bonds may be left out.", "The remaining notes are on the crystal's structure and ground state.", "The gap of a halide in r²SCAN+rVV10 is typically 25 to 35% too narrow, by our tests."], "caution": "Some of these results are doubtful; see the notes after them.", "values": {"host_band_gap_eV": 1.77, "stable_charges": [1, -1], "further_charges_may_be_stable": true, "transition_levels": [{"charges": "+1/-1", "above_valence_band_eV": 0.96, "below_conduction_band_eV": 0.81}]}, "structure": {"cell": {"a": 7.816, "b": 7.761, "c": 14.751, "beta": 104.49}, "sites": [["Cs", "4i", 0.179, 0, 0.3608], ["Rb", "2a", 0, 0, 0], ["Ge", "4i", 0.388, 0, 0.8049], ["Br", "2b", 0, 0.5, 0], ["Br", "4i", 0.3012, 0, 0.611], ["Br", "8j", 0.1673, 0.2425, 0.8144]], "relaxed_in": "r²SCAN+rVV10", "starting_structure": "a calculated one from the Alexandria database"}, "ground_state": {"method": "r²SCAN+rVV10", "program": "our DFT code", "energy_above_hull_meV_per_atom": 22, "magnetic_order": "none"}, "notes_on_the_results": {"notes": ["VASP then ran HSE06 on four of the defect's structures and on the perfect cell, with the atoms held. Those are the states that were stable in r²SCAN or might become so, and the hybrid hasn't tested any other charge. The valence-band top is the perfect cell's highest level, moved by HSE06's own step from its k-point to the true top, and the gap of 1.8 eV is HSE06's by our DFT code. The step from the perfect cell's highest filled level to the valence-band top is 0.71 eV, by two HSE06 runs in our DFT code on r²SCAN+rVV10's structures: the perfect supercell at its one k-point, and the crystal's own cell on a k-mesh. Having only one k-point shifts that level, usually downwards through the exact exchange, and counting the step from it cancels that error.", "As the Fermi level rises through the gap, the defect's charge goes from +1 to −1. (+1/−1) lies 0.96 eV above the valence-band top and 0.81 eV below the conduction-band bottom. It takes more than one electron at once, but there the charge 0 lies 0.02 eV higher, so near that a negative U isn't shown.", "Counting from the valence-band top, the study from r²SCAN+rVV10's energies, in the same gap, has (+1/0) at 0.61 eV; (0/−1) unsettled at 1.23 eV. That study's energy at a charge of 0 isn't plain r²SCAN's, whose self-interaction tends to spread a carrier. The trapped electron's energy is taken from its orbital, as calculated in the same structure without that carrier. Not all of that study's levels are settled.", "At a charge of +1, it has 6 Br at 2.56 to 2.78 Å, where Ge had 6 Br at 2.58 to 2.94 Å. At a charge of −1, it has 3 Br at 2.52 to 2.76 Å, where Ge had 6 Br at 2.58 to 2.94 Å (of which 3 Br are now 3.55 to 3.87 Å away), and lies 1.3 Å off the site, and one Br atom has moved 0.8 Å off its site.", "With self-interaction taken out, the study in r²SCAN traps an electron 1.16 eV from the conduction-band bottom, at a charge of 0. Methods can differ by half an eV or more on such a carrier, even on one structure."]}, "run_times": {"this_property": ["Our DFT code, r²SCAN single point, 2 runs (12 atoms): 13 s (24 k-points) and 27 s (96 k-points) on 4 vCPUs (Intel Xeon).", "Our DFT code, r²SCAN single point with band energies (12 atoms, 24 k-points, bands at 78 k-points): 15 s on 16 vCPUs (Intel Xeon).", "Our DFT code, r²SCAN single point with band energies, 3 runs (12 atoms): from 19 s (48 k-points, bands at 4 k-points) to 24 s (24 k-points, bands at 30 k-points) on 4 vCPUs (Intel Xeon), summing to 66 s.", "Our DFT code, HSE06 single point (12 atoms, 48 k-points): 2.2 min on 32 vCPUs (Intel Xeon).", "Our DFT code, r²SCAN DFPT Γ-point phonons, permittivity and Born charges with their ground state (12 atoms, 72 k-points, 432-point k-mesh for the density and further k-points of its own for the field's response): 6.2 min on 16 vCPUs (Intel Xeon).", "Our DFT code, r²SCAN DFPT Γ-point phonons with their ground state (12 atoms, 243 k-points): 2.9 min on 16 vCPUs (Intel Xeon).", "pydefect, finite-size charge corrections, 18 runs: 2 to 5 s each on 4 vCPUs (AMD EPYC), summing to 41 s.", "Our DFT code, HSE06 single point of the perfect supercell for the step to the valence-band top (48 atoms, 1 k-point): 23 s on 16 vCPUs (Intel Xeon).", "Our DFT code, HSE06 single point with band edges for the step to the valence-band top (12 atoms, 50 k-points): 31 s on 16 vCPUs (Intel Xeon).", "Its runs, timed or not, include those on the perfect crystal, and the semilocal search for the defect's structures."]}}